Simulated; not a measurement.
{"formula": "Zr3AuAl3", "space_group": "Cmcm", "property": "electric field gradients and quadrupole couplings", "method": {"name": "r²SCAN", "program": "dft", "known_error": "These runs use's own PAW data, which differ from the ground state's."}, "notes": ["The gradients are for atoms at rest. Vzz is the tensor's principal value of largest size. A coupling is the size of eQVzz/h, for the isotope's tabulated quadrupole moment Q (Stone, IAEA, INDC(NDS)-0833, 2021). A site's number counts its element's sites in the structure's order.", "Spin–orbit coupling is left out, which can move the gradients at and beside Au. In our tests it moved some heavy elements' by next to nothing, and Bi's in Bi₂Se₃ by over half."], "structure": {"cell": {"a": 3.818, "b": 10.451, "c": 13.51}, "sites": [["Zr", "4c", 0, 0.0015, 0.25], ["Zr", "8f", 0, 0.2969, 0.5987], ["Au", "4a", 0, 0, 0], ["Al", "4c", 0, 0.2731, 0.25], ["Al", "8f", 0, 0.4173, 0.1002]], "relaxed_in": "r²SCAN", "starting_structure": "a calculated one from the Alexandria database"}, "values": {"sites": {"Zr1": {"Vzz_1e21_V_per_m2": 5.73, "asymmetry": 0.25, "isotope": "91Zr", "quadrupole_coupling_size_MHz": 24.4, "highest_NQR_line_MHz": 7.22}, "Zr2": {"Vzz_1e21_V_per_m2": 1.46, "asymmetry": 0.72, "isotope": "91Zr", "quadrupole_coupling_size_MHz": 6.23, "highest_NQR_line_MHz": 1.73}, "Au": {"Vzz_1e21_V_per_m2": -6.51, "asymmetry": 0.29, "Vzz_axis": "at 90° to its shortest bond (to Al)", "isotope": "197Au", "quadrupole_coupling_size_MHz": 86.1, "highest_NQR_line_MHz": 43.7}, "Al1": {"Vzz_1e21_V_per_m2": 1.1, "asymmetry": 0.34, "isotope": "27Al", "quadrupole_coupling_size_MHz": 3.89, "highest_NQR_line_MHz": 1.14}, "Al2": {"Vzz_1e21_V_per_m2": -1.04, "asymmetry": 0.23, "isotope": "27Al", "quadrupole_coupling_size_MHz": 3.67, "highest_NQR_line_MHz": 1.09}}}, "ground_state": {"method": "r²SCAN", "program": "dft", "energy_above_hull_meV_per_atom": 79, "magnetic_order": "none"}, "notes_on_the_results": {"notes": ["By Löwdin's projections in the DFT code, Au's d orbitals hold 9.49 electrons, and dxy + dx²−y² − (dxz + dyz)/2 − dz² is −0.06, with z along the axis of Vzz. These counts move charge from anions to cations, so they compare only between sites with like neighbours, and to about 0.03 electron. A positive imbalance makes Vzz more positive, but uneven p orbitals, which aren't counted, often outweigh it.", "The gradient at Au is less sure than the known error says. Those of linear gold(I) were 11 to 38% too small, and those of square-planar gold(III) up to 1.9 mm/s off, most of all where the measured one is near zero.", "At Zr1, Zr2, Al1 and Al2, a coarser mesh of k-points may change the gradient by up to a quarter, or by 0.04 × 10²¹ V/m² where it is small."]}, "run_times": {"this_property": ["r²SCAN single point with electric field gradients (14 atoms, 768 k-points): 58 s on 4 vCPUs (Intel Xeon).", "r²SCAN single point with electric field gradients on a coarser k-mesh as a check (14 atoms, 450 k-points): 66 s on 4 vCPUs (Intel Xeon).", "r²SCAN single point (14 atoms, 450 k-points): 14 s on 16 vCPUs (AMD EPYC).", "Together these used 12 vCPU-minutes."]}}